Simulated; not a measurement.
{"formula": "La2Rh3Cu", "space_group": "R-3m", "property": "electric field gradients and quadrupole couplings", "method": {"name": "r²SCAN", "program": "dft", "known_error": "In our tests on 74 crystals, 83 quadrupole couplings of various elements lay typically 10% from the measured ones, and within 25% four times in five, though small ones can be far off."}, "notes": ["The gradients are for atoms at rest. Vzz is the tensor's principal value of largest size. A coupling is the size of eQVzz/h, for the isotope's tabulated quadrupole moment Q (Stone, IAEA, INDC(NDS)-0833, 2021)."], "caution": "Some of these results are doubtful; see the notes after them.", "values": {"sites": {"La": {"Vzz_1e21_V_per_m2": 2.68, "asymmetry": 0.0, "isotope": "139La", "quadrupole_coupling_size_MHz": 13.3, "highest_NQR_line_MHz": 2.86}, "Rh": {"Vzz_1e21_V_per_m2": -11.4, "asymmetry": 0.6}, "Cu": {"Vzz_1e21_V_per_m2": -5.4, "asymmetry": 0.0, "Vzz_axis": "along c", "isotope": "63Cu", "quadrupole_coupling_size_MHz": 28.7, "highest_NQR_line_MHz": 14.4}}}, "structure": {"cell": {"a": 5.555, "c": 12.363}, "sites": [["La", "6c", 0, 0, 0.3701], ["Rh", "9d", 0.5, 0, 0.5], ["Cu", "3a", 0, 0, 0]], "relaxed_in": "r²SCAN", "starting_structure": "a guess, made by putting other elements into another crystal's structure, and relaxing or resizing it with learned potentials"}, "ground_state": {"method": "r²SCAN", "program": "dft", "energy_above_hull_meV_per_atom": 11, "magnetic_order": "none"}, "notes_on_the_results": {"notes": ["By Löwdin's projections, Cu's d orbitals hold 9.67 electrons, and dxy + dx²−y² − (dxz + dyz)/2 − dz² is +0.03, with z along the axis of Vzz. These counts move charge from anions to cations, so they compare only between sites with like neighbours, and to about 0.03 electron. A positive imbalance makes Vzz more positive, but uneven p orbitals, which aren't counted, often outweigh it.", "At La and Rh, a coarser mesh of k-points may change the gradient by up to a quarter, or by 0.04 × 10²¹ V/m² where it is small."]}, "run_times": {"this_property": ["r²SCAN single point with electric field gradients (6 atoms, 16×16×16 k-mesh): 17 s on 16 vCPUs (AMD EPYC).", "r²SCAN single point with electric field gradients (6 atoms, 12×12×12 k-mesh): 29 s on 4 vCPUs (AMD EPYC).", "r²SCAN single point (6 atoms, 900 k-points): 18 s on 4 vCPUs (AMD EPYC).", "Together these used 7.7 vCPU-minutes."]}}